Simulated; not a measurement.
{"series": "Ions by the loss of Cl from ZrCl₄₋ₙ(OMe)ₙ, in the gas", "what_changes": "the number of Cl ligands that OMe replaces, n", "about": "These values are gathered from the members' own records, and the series may have further members that aren't given here. A pair of members is compared in the methods that have both. The methods disagree on it if two put it in opposite orders, each by more than any stated margin, and it's otherwise too close to tell if one is within that margin. Signs are counted likewise. A percentage is null where the mean size is within the margin. Agreement between methods doesn't show that they're right.", "quantities": [{"quantity": "the threshold at 0 K of dissociative attachment, with the electron on what is lost, in eV", "methods_and_checks": ["A threshold is the least energy that an electron has to bring for the parts at rest, with no barrier or resonance calculated, and a negative one means that the step gives out energy. Single points in PySCF, in a triple-zeta basis with diffuse functions (quadruple zeta for CCSD(T)), on ωB97X-D3(BJ) structures, with a shared spin–orbit shift and, unless the value is vertical, zero-point energy. A member may never have been made. Each ion has the lowest form that any start reached. Other isomers weren't searched for, and may lie lower. Thresholds of attachment aren't checked against measurements."], "members": [{"member": "e⁻ + ZrCl4 → ZrCl3 + Cl⁻", "ωB97M-V": 1.27, "PBE0-D3(BJ)": 1.34, "r²SCAN-D4": 1.37, "B2GP-PLYP-D3(BJ)": 1.43, "CCSD(T)": 1.36}, {"member": "e⁻ + ZrCl3(OMe) → ZrCl2(OMe) + Cl⁻", "ωB97M-V": 1.39, "PBE0-D3(BJ)": 1.44, "r²SCAN-D4": 1.45, "B2GP-PLYP-D3(BJ)": 1.53, "CCSD(T)": 1.47}, {"member": "e⁻ + ZrCl2(OMe)2 → ZrCl(OMe)2 + Cl⁻", "ωB97M-V": 1.5, "PBE0-D3(BJ)": 1.53, "r²SCAN-D4": 1.53, "B2GP-PLYP-D3(BJ)": 1.62, "CCSD(T)": 1.57}, {"member": "e⁻ + ZrCl(OMe)3 → Zr(OMe)3 + Cl⁻", "ωB97M-V": 1.61, "PBE0-D3(BJ)": 1.61, "r²SCAN-D4": 1.6, "B2GP-PLYP-D3(BJ)": 1.71}], "agreement": {"margin": 0.05, "all methods": {"on_each_member's_sign": {"agree": 4, "disagree": 0}, "on_each_pair's_order": {"agree": 6, "disagree": 0}}, "PBE0-D3(BJ) against ωB97M-V": {"on_each_member's_sign": {"agree": 4, "disagree": 0}, "on_each_pair's_order": {"agree": 6, "disagree": 0}, "mean_difference": 0.0375, "mean_absolute_difference_as_percent_of_the_mean_size": 2.6, "mean_absolute_difference_in_changes_between_members_as_percent_of_their_mean_size": 20.4}, "r²SCAN-D4 against ωB97M-V": {"on_each_member's_sign": {"agree": 4, "disagree": 0}, "on_each_pair's_order": {"agree": 6, "disagree": 0}, "mean_difference": 0.045, "mean_absolute_difference_as_percent_of_the_mean_size": 3.5, "mean_absolute_difference_in_changes_between_members_as_percent_of_their_mean_size": 31.9}, "B2GP-PLYP-D3(BJ) against ωB97M-V": {"on_each_member's_sign": {"agree": 4, "disagree": 0}, "on_each_pair's_order": {"agree": 6, "disagree": 0}, "mean_difference": 0.13, "mean_absolute_difference_as_percent_of_the_mean_size": 9.0, "mean_absolute_difference_in_changes_between_members_as_percent_of_their_mean_size": 17.7}, "CCSD(T) against ωB97M-V": {"on_each_member's_sign": {"agree": 3, "disagree": 0}, "on_each_pair's_order": {"agree": 3, "disagree": 0}, "mean_difference": 0.08, "mean_absolute_difference_as_percent_of_the_mean_size": 5.8, "mean_absolute_difference_in_changes_between_members_as_percent_of_their_mean_size": 8.7}}}, {"quantity": "the threshold at 0 K of dissociative ionisation, in eV", "methods_and_checks": ["A threshold is the least energy that an electron has to bring for the parts at rest, with no barrier or resonance calculated, and a negative one means that the step gives out energy. Single points in PySCF, in a triple-zeta basis with diffuse functions (quadruple zeta for CCSD(T)), on ωB97X-D3(BJ) structures, with a shared spin–orbit shift and, unless the value is vertical, zero-point energy. A member may never have been made. Each ion has the lowest form that any start reached. Other isomers weren't searched for, and may lie lower. The check that follows covers only the members that are marked as within it. On 16 measured thresholds of dissociative ionisation (of halomethanes, three hydrides and three carbonyls), ωB97M-V is off by a mean of 0.25 eV (2.1%), which passes the limit of 3% that was set beforehand, as do its trends."], "members": [{"member": "e⁻ + ZrCl4 → ZrCl3⁺ + Cl + 2 e⁻", "ωB97M-V": 12.74, "PBE0-D3(BJ)": 12.68, "r²SCAN-D4": 12.72, "B2GP-PLYP-D3(BJ)": 12.76, "CCSD(T)": 12.77}, {"member": "e⁻ + ZrCl3(OMe) → ZrCl2(OMe)⁺ + Cl + 2 e⁻", "ωB97M-V": 12.14, "PBE0-D3(BJ)": 12.07, "r²SCAN-D4": 12.1, "B2GP-PLYP-D3(BJ)": 12.14, "CCSD(T)": 12.16}, {"member": "e⁻ + ZrCl2(OMe)2 → ZrCl(OMe)2⁺ + Cl + 2 e⁻", "ωB97M-V": 11.57, "PBE0-D3(BJ)": 11.51, "r²SCAN-D4": 11.54, "B2GP-PLYP-D3(BJ)": 11.55, "CCSD(T)": 11.58}, {"member": "e⁻ + ZrCl(OMe)3 → Zr(OMe)3⁺ + Cl + 2 e⁻", "ωB97M-V": 11.07, "PBE0-D3(BJ)": 11.0, "r²SCAN-D4": 11.03, "B2GP-PLYP-D3(BJ)": 11.04}], "agreement": {"margin": 0.05, "all methods": {"on_each_member's_sign": {"agree": 4, "disagree": 0}, "on_each_pair's_order": {"agree": 6, "disagree": 0}}, "PBE0-D3(BJ) against ωB97M-V": {"on_each_member's_sign": {"agree": 4, "disagree": 0}, "on_each_pair's_order": {"agree": 6, "disagree": 0}, "mean_difference": -0.065, "mean_absolute_difference_as_percent_of_the_mean_size": 0.5, "mean_absolute_difference_in_changes_between_members_as_percent_of_their_mean_size": 0.7}, "r²SCAN-D4 against ωB97M-V": {"on_each_member's_sign": {"agree": 4, "disagree": 0}, "on_each_pair's_order": {"agree": 6, "disagree": 0}, "mean_difference": -0.0325, "mean_absolute_difference_as_percent_of_the_mean_size": 0.3, "mean_absolute_difference_in_changes_between_members_as_percent_of_their_mean_size": 1.3}, "B2GP-PLYP-D3(BJ) against ωB97M-V": {"on_each_member's_sign": {"agree": 4, "disagree": 0}, "on_each_pair's_order": {"agree": 6, "disagree": 0}, "mean_difference": -0.0075, "mean_absolute_difference_as_percent_of_the_mean_size": 0.1, "mean_absolute_difference_in_changes_between_members_as_percent_of_their_mean_size": 3.0}, "CCSD(T) against ωB97M-V": {"on_each_member's_sign": {"agree": 3, "disagree": 0}, "on_each_pair's_order": {"agree": 3, "disagree": 0}, "mean_difference": 0.02, "mean_absolute_difference_as_percent_of_the_mean_size": 0.2, "mean_absolute_difference_in_changes_between_members_as_percent_of_their_mean_size": 1.7}}}, {"quantity": "the threshold at 0 K of dissociative attachment, with the electron on what remains, in eV", "methods_and_checks": ["A threshold is the least energy that an electron has to bring for the parts at rest, with no barrier or resonance calculated, and a negative one means that the step gives out energy. Single points in PySCF, in a triple-zeta basis with diffuse functions (quadruple zeta for CCSD(T)), on ωB97X-D3(BJ) structures, with a shared spin–orbit shift and, unless the value is vertical, zero-point energy. A member may never have been made. Each ion has the lowest form that any start reached. Other isomers weren't searched for, and may lie lower. Thresholds of attachment aren't checked against measurements."], "members": [{"member": "e⁻ + ZrCl4 → ZrCl3⁻ + Cl", "note": "The methods disagree on the spin of ZrCl3⁻: the triplet is lower in PBE0-D3(BJ), by up to 0.02 eV. The relaxed ZrCl3⁻ is taken as the singlet in every method. In the reference determinant of B2GP-PLYP-D3(BJ), ZrCl3⁻ is a mixture of spins (⟨S²⟩ is 0.62, against 0.00 for a pure singlet), which makes B2GP-PLYP-D3(BJ) less sure.", "ωB97M-V": 3.44, "PBE0-D3(BJ)": 3.57, "r²SCAN-D4": 3.66, "B2GP-PLYP-D3(BJ)": 3.63, "CCSD(T)": 3.43}, {"member": "e⁻ + ZrCl3(OMe) → ZrCl2(OMe)⁻ + Cl", "ωB97M-V": 4.03, "PBE0-D3(BJ)": 4.16, "r²SCAN-D4": 4.23, "B2GP-PLYP-D3(BJ)": 4.13, "CCSD(T)": 3.97}, {"member": "e⁻ + ZrCl2(OMe)2 → ZrCl(OMe)2⁻ + Cl", "ωB97M-V": 4.52, "PBE0-D3(BJ)": 4.58, "r²SCAN-D4": 4.68, "B2GP-PLYP-D3(BJ)": 4.55, "CCSD(T)": 4.41}, {"member": "e⁻ + ZrCl(OMe)3 → Zr(OMe)3⁻ + Cl", "ωB97M-V": 4.94, "PBE0-D3(BJ)": 4.92, "r²SCAN-D4": 5.0, "B2GP-PLYP-D3(BJ)": 4.92}], "agreement": {"margin": 0.05, "all methods": {"on_each_member's_sign": {"agree": 4, "disagree": 0}, "on_each_pair's_order": {"agree": 6, "disagree": 0}}, "PBE0-D3(BJ) against ωB97M-V": {"on_each_member's_sign": {"agree": 4, "disagree": 0}, "on_each_pair's_order": {"agree": 6, "disagree": 0}, "mean_difference": 0.075, "mean_absolute_difference_as_percent_of_the_mean_size": 2.0, "mean_absolute_difference_in_changes_between_members_as_percent_of_their_mean_size": 10.4}, "r²SCAN-D4 against ωB97M-V": {"on_each_member's_sign": {"agree": 4, "disagree": 0}, "on_each_pair's_order": {"agree": 6, "disagree": 0}, "mean_difference": 0.16, "mean_absolute_difference_as_percent_of_the_mean_size": 3.8, "mean_absolute_difference_in_changes_between_members_as_percent_of_their_mean_size": 10.4}, "B2GP-PLYP-D3(BJ) against ωB97M-V": {"on_each_member's_sign": {"agree": 4, "disagree": 0}, "on_each_pair's_order": {"agree": 6, "disagree": 0}, "mean_difference": 0.075, "mean_absolute_difference_as_percent_of_the_mean_size": 2.0, "mean_absolute_difference_in_changes_between_members_as_percent_of_their_mean_size": 14.0}, "CCSD(T) against ωB97M-V": {"on_each_member's_sign": {"agree": 3, "disagree": 0}, "on_each_pair's_order": {"agree": 3, "disagree": 0}, "mean_difference": -0.06, "mean_absolute_difference_as_percent_of_the_mean_size": 1.5, "mean_absolute_difference_in_changes_between_members_as_percent_of_their_mean_size": 9.3}}}]}